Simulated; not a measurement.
{"formula": "BiSbF8", "space_group": "P2_1/m", "property": "Mössbauer parameters", "of": {"nucleus": "121Sb"}, "method": {"name": "r²SCAN+rVV10", "program": "dft", "known_error": "In our tests its isomer shifts missed 16 measured ones by 0.5 mm/s on average, and its quadrupole couplings missed 83 measured ones of various elements, three of them Sb's, by 10% in the median."}, "notes": ["The parameters are for atoms at rest. Velocities are for the γ ray of 37.13 keV. The coupling is eQVzz, for the ground level's tabulated quadrupole moment Q of −543 mb (Stone, IAEA, INDC(NDS)-0833, 2021).", "The isomer shift is against InSb, from the density at the nucleus by a straight line that is fitted to the measured shifts of 16 sites. In our tests that line put InSb itself at +0.47 mm/s, and not at zero. How well it ranks similar crystals hasn't been tested.", "Spin–orbit coupling is left out, which can move the gradients at and beside Bi and Sb. In our tests it moved some heavy elements' by next to nothing, and Bi's in Bi₂Se₃ by over half.", "The remaining notes are on the crystal's structure and ground state.", "Without spin–orbit coupling, the gap in r²SCAN+rVV10 of a compound of Pb, Bi or Po can be far wider than the real one, as it is in PbTe and Bi₂Te₃.", "With spin–orbit coupling a gap in r²SCAN+rVV10 is usually too narrow, so it needn't be nearer the real one than the gap without."], "caution": "The crystal's structure or ground state is in some doubt; see the notes after the results.", "structure": {"cell": {"a": 6.265, "b": 6.631, "c": 7.128, "beta": 105.08}, "sites": [["Bi", "2e", 0.0764, 0.25, 0.4198], ["Sb", "2e", 0.6902, 0.25, 0.8118], ["F", "2e", -0.0454, 0.25, 0.7208], ["F", "2e", 0.446, 0.25, -0.0863], ["F", "2e", 0.506, 0.25, 0.5545], ["F", "2e", 0.8831, 0.25, 0.0679], ["F", "4f", 0.1954, 0.5309, 0.6088], ["F", "4f", 0.2868, 0.4659, 0.1986]], "relaxed_in": "r²SCAN+rVV10", "starting_structure": "a guess, made by putting other elements into another crystal's structure, and relaxing or resizing it with learned potentials"}, "values": {"sites": {"Sb": {"isomer_shift_mm_per_s": 9.94, "quadrupole_coupling_mm_per_s": -1.55, "Vzz_1e21_V_per_m2": 3.53, "asymmetry": 0.32, "Vzz_axis": "towards a neighbouring F"}}}, "ground_state": {"method": "r²SCAN+rVV10", "program": "dft", "energy_above_hull_meV_per_atom": 0, "magnetic_order": "none"}, "notes_on_the_results": {"notes": ["By Löwdin's projections, Sb's valence shell holds 0.88 s and 1.46 p electrons, of which the p orbital along the axis of Vzz holds 0.49 electrons, and the two across it 0.49 each on average. These counts move charge from anions to cations, so they compare only between sites with like neighbours, and to about 0.03 electron. In our tests an imbalance of under 0.2 electron followed the gradient poorly. In a few test crystals an s electron was worth about −19 mm/s of shift, and a p electron +1.", "The remaining notes are on the crystal's structure and ground state.", "The crystal's relaxation moved far from the starting structure.", "An estimate puts this formula's other structure higher. It rests on a stored DFT result in the DFT code's r²SCAN+D4, shifted by a fit to the scale of the DFT code's r²SCAN+rVV10. Only the shift depends on a structure that a learned potential relaxed."]}, "run_times": {"this_property": ["r²SCAN+rVV10 single point with electric field gradients (20 atoms, 150 k-points): 14 s on 16 vCPUs (AMD EPYC).", "r²SCAN+rVV10 single point (20 atoms, 150 k-points): 18 s on 16 vCPUs (AMD EPYC).", "Together these used 8.5 vCPU-minutes."]}}